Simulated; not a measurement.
{"formula": "Lu2ReB6", "space_group": "Pbam", "property": "orbital make-up of the electronic states", "method": {"name": "r²SCAN, with Löwdin's projections of the states", "program": "our DFT code", "known_error": "In our tests on 61 crystals, our DFT code and VASP agreed within 0.05 eV on a centre and 1 point on a share nine times in ten, but another choice of orbitals often changes a share by 10 to 60% of itself, and typically moves a centre by 0.1 eV, or by 0.3 for an early metal's d and 0.7 for a metal's p."}, "notes": ["Our DFT code projects the states on free atoms' orbitals, made orthogonal by Löwdin's method, and our own script averages over energy, so counts and shares are approximate.", "A shell's centre is the mean energy of the middle 80% of its filled states, over all its element's atoms, and its marks are the means around their 10% and 90% points. Its count includes its share of the bonds, so a formally empty shell has one too.", "Energies are from the Fermi level, and states are counted down to −12 eV, or −17 for Lu 5d and B 2p. A shell may have gaps between its marks, so its centre is a mean and needn't be a level. Weight in a distant band can pull a mark far out, and the centre too.", "Densities of states are of both spins, and are converged to about 5%, except beside narrow peaks and in dips. Those at the Fermi level are averaged over about 0.1 eV, so beside a steep edge they take in its tail.", "The rest of the states lies in shells that aren't named, such as most elements' outer s, or in no orbital, as between the atoms. Most metals' empty p shells aren't projected on, so their neighbours' counts and shares take in part of that weight.", "The d shell of Lu is wide enough to take in part of the neighbours' states, so its weight in the filled states and at the Fermi level can be too high.", "r²SCAN puts Lu's filled 4f levels too high, so their centre is too shallow.", "These states are calculated without spin–orbit coupling, which would split Lu 4f and Re 5d."], "values": {"filled_shells": {"Lu 5d": {"electrons_per_atom": 2.2, "centre_eV": -3.84, "lower_mark_eV": -9.7, "upper_mark_eV": -0.8}, "Lu 4f": {"electrons_per_atom": 14.0, "centre_eV": -3.89, "lower_mark_eV": -4.4, "upper_mark_eV": -3.3}, "Re 5d": {"electrons_per_atom": 5.7, "centre_eV": -2.76, "lower_mark_eV": -7.1, "upper_mark_eV": -0.4}, "B 2p": {"electrons_per_atom": 2.5, "centre_eV": -4.21, "lower_mark_eV": -8.9, "upper_mark_eV": -1.4}}, "states_at_the_fermi_level_per_eV_per_atom": 0.19, "mean_states_per_eV_per_atom_in_ranges_from_the_fermi_level": {"−1.5 to 0 eV": 0.35, "−0.3 to 0 eV": 0.32, "0 to 0.3 eV": 0.12, "0 to 1.5 eV": 0.1}, "shares_at_the_fermi_level_percent": {"Re 5d": 48, "B 2p": 29, "Lu 5d": 16, "Lu 4f": 1, "the rest": 4}, "states_at_the_fermi_level_per_eV_per_atom_of_its_element": {"Lu 5d": 0.14, "Lu 4f": 0.012, "Re 5d": 0.81, "B 2p": 0.082}}, "structure": {"cell": {"a": 9.041, "b": 11.381, "c": 3.596}, "sites": [["Lu", "4g", 0.0568, 0.1296, 0], ["Lu", "4g", 0.1776, 0.4138, 0], ["Re", "4g", 0.1388, 0.6795, 0], ["B", "4h", 0.0194, 0.288, 0.5], ["B", "4h", 0.0529, 0.5664, 0.5], ["B", "4h", 0.0993, 0.9723, 0.5], ["B", "4h", 0.1304, 0.8157, 0.5], ["B", "4h", 0.2068, 0.2354, 0.5], ["B", "4h", 0.2493, 0.0803, 0.5]], "relaxed_in": "r²SCAN", "starting_structure": "a calculated one from the Materials Project"}, "ground_state": {"method": "r²SCAN", "program": "our DFT code", "energy_above_hull_meV_per_atom": 0, "magnetic_order": "none"}, "notes_on_the_results": {"notes": ["Within 1.5 eV of the Fermi level the density of states, per eV and atom and averaged over about 0.1 eV, is highest (0.41) at −1.05 eV. Within 1.5 eV of the Fermi level it is lowest (0.079) at +0.95 eV."]}, "run_times": {"this_property": ["Our DFT code, r²SCAN single point with density of states (36 atoms, 120 k-points, 864-point k-mesh for the density of states): 2.4 min on 16 vCPUs (AMD EPYC)."]}}